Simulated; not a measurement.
{"series": "Displacing an atom A, bonded to 4 X, in crystals AX of the zinc blende structure, with the kick's direction fixed (random direction 2, along [−1 0.15 0.55], 46° from pointing at a bonded neighbour)", "what_changes": "the crystal", "about": "These values are gathered from the members' own records, and the series may have further members that aren't given here. A pair of members is compared in the methods that have both. The methods disagree on it if two put it in opposite orders, each by more than any stated margin, and it's otherwise too close to tell if one is within that margin. Signs are counted likewise. A percentage is null where the mean size is within the margin. Agreement between methods doesn't show that they're right.", "quantities": [{"quantity": "the threshold displacement energy for any lasting damage, in eV", "methods_and_checks": ["Molecular dynamics in r²SCAN, in VASP, from rest, in cells of about 140 to 200 atoms. The damage may be among any of the crystal's elements, and not only the struck one. In tetrahedral semiconductors this method passed its check against measurements. It sets r²SCAN's least threshold for a vacancy and an interstitial, over 10 to 16 directions, against one study's least threshold for each atom, as measured by irradiation with electrons: Si in Si, 10.4 against 12.9 eV (−19%, Loferski and Rappaport, Phys. Rev. 111, 432 (1958)); Ge in Ge, 9.52 against 14.5 eV (−34%, Loferski and Rappaport, Phys. Rev. 111, 432 (1958)); C in diamond, 31.1 against 35 eV (−11%, Phys. Rev. B 14, 3690 (1976)); C in SiC (3C), 18 against 21 eV (−14%, Limoge, C. R. Physique 9, 370 (2008)); As in GaAs, 10.4 against 10 eV (+4%, Barry et al., IEEE Trans. Nucl. Sci. 37, 1726 (1990)); P in InP, 10.4 against 8 eV (+30%, Massarani and Bourgoin, Phys. Rev. B 34, 2470 (1986)); Ga in GaN, 23.7 against 19 eV (+25%, IEEE Trans. Nucl. Sci. (2002)). The median error is 19%, against a pass mark of 25%. Of the 13 pairs whose measured values differ by a factor of 1.5 or more, 11 are in the right order, against a mark of 80%, and the error in their log ratios is 32% of those ratios' size, against a mark of 50%. Our rule for an empty site was changed after InP's first results had been seen. That is 7 of the 14 atoms that were planned, and the rest were left out for their cost and their little use in chips. Indium in InP wasn't among them, as its two measurements disagree (3 to 4 eV, and 6.7), but our 10.4 eV is at least 55% over both, and with 6.7 the pairs' order would just miss its mark. Our damage may be among any element and has to last only a picosecond or less, whereas a measurement is put down to one element, and sees only defects that last far longer."], "members": [{"member": "Al in AlAs", "r²SCAN": 28.4}, {"member": "Al in AlSb", "r²SCAN": 19.7}, {"member": "B in BN", "note": "The site that is emptied is one of N.", "r²SCAN": 93.0}, {"member": "Ga in GaP", "note": "At 27.1 eV the interstitial went so far that it ends nearer a periodic image of its vacancy than the vacancy itself.", "r²SCAN": 26.0}, {"member": "Ga in GaSb", "note": "At 24.8 eV the atoms were still rearranging when the time ran out.", "r²SCAN": 23.7}, {"member": "In in InP", "note": "At 17.2 eV a site of P is filled only by an atom of In that is 0.50 bonds from it, and could also be called empty, so the threshold for a vacancy may rest on our rule for an empty site. At 20.6 eV a site of P is filled only by an atom of In that is 0.51 bonds from it, and could also be called empty, so the threshold for a vacancy may rest on our rule for an empty site.", "r²SCAN": 16.4}, {"member": "Si in SiGe", "note": "This ordered crystal stands in for the alloy in chips, which is random. At 61.6 eV the interstitial went so far that it ends nearer a periodic image of its vacancy than the vacancy itself. The damage at 29.7 eV lies in a narrow window, since the next stronger kick that was tried, 35.7 eV, left none. ", "r²SCAN": 28.4}]}, {"quantity": "the threshold displacement energy for a vacancy and an interstitial, in eV", "methods_and_checks": ["Molecular dynamics in r²SCAN, in VASP, from rest, in cells of about 140 to 200 atoms. The damage may be among any of the crystal's elements, and not only the struck one. In tetrahedral semiconductors this method passed its check against measurements. It sets r²SCAN's least threshold for a vacancy and an interstitial, over 10 to 16 directions, against one study's least threshold for each atom, as measured by irradiation with electrons: Si in Si, 10.4 against 12.9 eV (−19%, Loferski and Rappaport, Phys. Rev. 111, 432 (1958)); Ge in Ge, 9.52 against 14.5 eV (−34%, Loferski and Rappaport, Phys. Rev. 111, 432 (1958)); C in diamond, 31.1 against 35 eV (−11%, Phys. Rev. B 14, 3690 (1976)); C in SiC (3C), 18 against 21 eV (−14%, Limoge, C. R. Physique 9, 370 (2008)); As in GaAs, 10.4 against 10 eV (+4%, Barry et al., IEEE Trans. Nucl. Sci. 37, 1726 (1990)); P in InP, 10.4 against 8 eV (+30%, Massarani and Bourgoin, Phys. Rev. B 34, 2470 (1986)); Ga in GaN, 23.7 against 19 eV (+25%, IEEE Trans. Nucl. Sci. (2002)). The median error is 19%, against a pass mark of 25%. Of the 13 pairs whose measured values differ by a factor of 1.5 or more, 11 are in the right order, against a mark of 80%, and the error in their log ratios is 32% of those ratios' size, against a mark of 50%. Our rule for an empty site was changed after InP's first results had been seen. That is 7 of the 14 atoms that were planned, and the rest were left out for their cost and their little use in chips. Indium in InP wasn't among them, as its two measurements disagree (3 to 4 eV, and 6.7), but our 10.4 eV is at least 55% over both, and with 6.7 the pairs' order would just miss its mark. Our damage may be among any element and has to last only a picosecond or less, whereas a measurement is put down to one element, and sees only defects that last far longer."], "members": [{"member": "Al in AlAs", "r²SCAN": 28.4}, {"member": "Al in AlSb", "r²SCAN": 19.7}, {"member": "B in BN", "note": "The site that is emptied is one of N.", "r²SCAN": 93.0}, {"member": "Ga in GaP", "note": "At 27.1 eV the interstitial went so far that it ends nearer a periodic image of its vacancy than the vacancy itself.", "r²SCAN": 26.0}, {"member": "Ga in GaSb", "note": "The site that is emptied is one of Sb. At 24.8 eV the atoms were still rearranging when the time ran out.", "r²SCAN": 26.0}, {"member": "In in InP", "note": "At 17.2 eV a site of P is filled only by an atom of In that is 0.50 bonds from it, and could also be called empty, so the threshold for a vacancy may rest on our rule for an empty site. At 20.6 eV a site of P is filled only by an atom of In that is 0.51 bonds from it, and could also be called empty, so the threshold for a vacancy may rest on our rule for an empty site.", "r²SCAN": 28.4}, {"member": "Si in SiGe", "note": "The site that is emptied is one of Ge. This ordered crystal stands in for the alloy in chips, which is random. At 61.6 eV the interstitial went so far that it ends nearer a periodic image of its vacancy than the vacancy itself. The damage at 29.7 eV lies in a narrow window, since the next stronger kick that was tried, 35.7 eV, left none. ", "r²SCAN": 59.0}]}, {"quantity": "the energy stored in the relaxed damage that the weakest damaging kick leaves, in eV", "methods_and_checks": ["Single points in VASP, without spin, on the damage that r²SCAN's molecular dynamics left, relaxed in r²SCAN. The members' damage may be of different kinds. These energies haven't been checked against measurements."], "members": [{"member": "Al in AlAs", "r²SCAN": 11.86, "PBEsol": 9.91, "RPBE": 10.4, "HSE06": 11.68}, {"member": "Al in AlSb", "r²SCAN": 4.64, "PBEsol": 3.81, "RPBE": 3.88, "HSE06": 4.93}, {"member": "B in BN", "note": "The site that is emptied is one of N.", "r²SCAN": 15.46, "PBEsol": 14.86, "RPBE": 15.28, "HSE06": 15.41}, {"member": "Ga in GaP", "note": "At 27.1 eV the interstitial went so far that it ends nearer a periodic image of its vacancy than the vacancy itself.", "r²SCAN": 7.47, "PBEsol": 6.38, "RPBE": 6.56, "HSE06": 7.91}, {"member": "Ga in GaSb", "note": "At 24.8 eV the atoms were still rearranging when the time ran out.", "r²SCAN": 1.4, "PBEsol": 1.22, "RPBE": 1.26, "HSE06": 1.55}, {"member": "In in InP", "note": "At 17.2 eV a site of P is filled only by an atom of In that is 0.50 bonds from it, and could also be called empty, so the threshold for a vacancy may rest on our rule for an empty site. At 20.6 eV a site of P is filled only by an atom of In that is 0.51 bonds from it, and could also be called empty, so the threshold for a vacancy may rest on our rule for an empty site.", "r²SCAN": 3.79, "PBEsol": 3.29, "RPBE": 3.44, "HSE06": 3.84}, {"member": "Si in SiGe", "note": "This ordered crystal stands in for the alloy in chips, which is random. At 61.6 eV the interstitial went so far that it ends nearer a periodic image of its vacancy than the vacancy itself. The damage at 29.7 eV lies in a narrow window, since the next stronger kick that was tried, 35.7 eV, left none. ", "r²SCAN": 2.95, "PBEsol": 2.48, "RPBE": 2.59, "HSE06": 2.97}], "agreement": {"margin": 0.2, "all methods": {"on_each_member's_sign": {"agree": 7, "disagree": 0}, "on_each_pair's_order": {"agree": 21, "disagree": 0}}, "PBEsol against r²SCAN": {"on_each_member's_sign": {"agree": 7, "disagree": 0}, "on_each_pair's_order": {"agree": 21, "disagree": 0}, "mean_difference": -0.803, "mean_absolute_difference_as_percent_of_the_mean_size": 11.8, "mean_absolute_difference_in_changes_between_members_as_percent_of_their_mean_size": 10.8}, "RPBE against r²SCAN": {"on_each_member's_sign": {"agree": 7, "disagree": 0}, "on_each_pair's_order": {"agree": 21, "disagree": 0}, "mean_difference": -0.594, "mean_absolute_difference_as_percent_of_the_mean_size": 8.7, "mean_absolute_difference_in_changes_between_members_as_percent_of_their_mean_size": 9.2}, "HSE06 against r²SCAN": {"on_each_member's_sign": {"agree": 7, "disagree": 0}, "on_each_pair's_order": {"agree": 21, "disagree": 0}, "mean_difference": 0.103, "mean_absolute_difference_as_percent_of_the_mean_size": 2.5, "mean_absolute_difference_in_changes_between_members_as_percent_of_their_mean_size": 4.2}}}]}